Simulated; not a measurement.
{"title": "Selective deposition: MoO₂Cl₂ [dichlorodioxomolybdenum] on a layer of the inhibitor MeSO₃H [methanesulfonic acid] on amorphous SiO₂ with 4.1 OH per nm²", "layer": {"each_molecule_binds_by": "MeSO₃H + OH* → CH₃SO₃* + H₂O", "molecules_in_the_full_cell": 5, "molecules_per_nm2": 3.4, "note": "The layer is taken as given here, whether or not it would form and last at a process's temperature."}, "notation": "A star marks what is bound to the surface, and an inhibitor's group is written as its formula in square brackets.", "series": [{"series": "Selective deposition: MoO₂Cl₂ [dichlorodioxomolybdenum] on a layer of MeSO₃H [methanesulfonic acid] on each surface", "what_changes": "the surface"}, {"series": "Selective deposition: each precursor on a layer of MeSO₃H [methanesulfonic acid] on amorphous SiO₂ with 4.1 OH per nm²", "what_changes": "the precursor"}, {"series": "Selective deposition: MoO₂Cl₂ [dichlorodioxomolybdenum] on a layer of each inhibitor on amorphous SiO₂ with 4.1 OH per nm²", "what_changes": "the inhibitor"}], "method": {"slab": "The slab was cut from a glass that the learned potential PET-MAD-S 1.6 quenched from the melt, and that r²SCAN+rVV10 relaxed to zero stress. Its lower part is held, and the cut bonds there are capped with H or OH. That potential chose which silanols to condense, and annealed the top, and r²SCAN+rVV10 then chose among several forms. Learned potentials proposed the layer's packing. For this record DFT relaxed all but the 34 held atoms of the slab's 131 (Si₂₉C₅H₂₂S₅O₇₀), in a periodic cell of 12.05 by 12.04 Å at 91° (1.45 nm²) that is 27.5 Å high. Those atoms and that height are the full layer's.", "dft": "Plane-wave PAW DFT, with a cutoff of 540 eV (around which the plane waves fade out), the Γ point alone, Gaussian smearing of 0.01 eV and a dipole correction. Each gas is one molecule in a box, at the same cutoff. Structures were converged on r²SCAN+rVV10's own forces, to 0.05 eV/Å, or at worst 0.1, unless a doubt says otherwise, by our optimiser, in which a learned potential only chooses the next point. Each energy is then a single point with a search for lower electronic states, magnetic ones included. The values in HSE06-D3(BJ), optB88-vdW, rev-vdW-DF2 and ωB97M-V are such single points on r²SCAN+rVV10's structures, and not those methods' own minima or saddles.", "search": "The structures were proposed by the potential PET-MAD (PET-MAD-S 1.6, learned from r²SCAN without spin), with D3(BJ) added. For binding, the whole precursor was dropped on the layer from up to 32 starts, and the lowest were briefly annealed with the layer. A reaction's own start counts as bound too, unless the potential's way in to it has a hump that would hinder it. A lower start behind such a hump is noted, or listed as a reaction if it binds by over 1.8 eV. Each search's energies count from the lowest, in DFT, of a few forms of the layer alone, among them any lower one that it had itself made. These reactions were searched, unless a note says otherwise: up to three sorts with the face itself, at the roomiest places that the layer leaves, and the likeliest of a few sorts of attack on the inhibitor. For each, the precursor was lowered into the layer from up to 32 starts, held with its bonds half made, and annealed. The lowest structures were climbed to saddles, or scanned along those bonds. Where the top was low, the precursor was also drawn back out by stages, to look for a higher point on its way in. DFT then converged the best path's top and its products, but didn't follow the path between them. A saddle has a negative curvature in DFT along the reacting bonds, and may have soft unstable motions besides. Where none was reached, the top is a structure that springs held, without the springs' energy, which can lie above or below the true saddle. Where the way in has a top too, the values are for the one whose free energy at 500 K is estimated to be higher, and each rate takes whichever is higher by its own method and temperature. A second learned potential also annealed some of the best structures, and its structure is used where DFT found that clearly lower. A lower pose or path, or another reaction altogether, may exist.", "states": "All of these are r²SCAN+rVV10's, unless a key names another method. An atom's number is its place in the cell, and a bonded neighbour is any atom within about 1.3 times the sum of the covalent radii, which at a saddle can be a mere contact. Energies count from the surface before the step, with any arriving gas far away. A slab's gap and edges are those of the whole thin slab at its k-points, surface states and underside included, so they aren't the material's own. The dipole is the whole cell's, and is positive where its positive end is on top. The room above a site is the mean distance to the inhibitors' nearest heavy atom from points 1.5, 3 and 4.5 Å above it, each counted up to 6 Å. Positions are those of the precursor and the atoms that hold it, with the vacuum along +z.", "rates": "Rates are by transition-state theory, from each named method's energies on r²SCAN+rVV10's structures, with a value for each temperature. The spread is the range of the methods' logarithms. rev-vdW-DF2 and optB88-vdW are close kin, so their agreement shows little. Gases are ideal, with their translation, rigid rotation, symmetry number and spin. Calculated vibrations are r²SCAN+rVV10's harmonic ones, of the whole molecule and of the surface's light atoms that it engages. A small imaginary one counts as real, and any under 50 cm⁻¹ is raised to that. Estimated vibrations come from a rule of ours, which turns a gas's rigid motions into soft vibrations and is fitted to calculated ones, so their prefactors are only typical ones. On 919 calculated states, most of them outside that fit, it misses the free energy's thermal part by 12% on average (about 13-fold in a rate at 280 °C), and by far more with bulky ligands, so it's shifted to match a like calculated state where there is one. Every site is taken to cover 0.2 nm², to match the calculated one, to ignore its neighbours and to trap each molecule that strikes it while it's empty. Desorption follows from that by detailed balance. “At once” marks a constant over kT/h, about 10¹³ s⁻¹, where this theory fails and no spread is given. A reaction's rate is how fast an unreacted site is converted for good, if that were its only reaction. A product can fall back until its by-product leaves, or until a further step uses it up, which is assumed to take a second. Only the time that a site spends unreacted is counted, so a rate can exceed that step's. The rate includes the wait for a molecule, so it can't exceed the collisions, and methods that all reach that limit may still differ on the barrier. Tunnelling, other conformers and a weakly bound molecule's free gliding are left out, so the spread isn't the whole error. These are single steps on an ideal face, and not rates of growth."}, "known_errors": ["This method's transition states missed our check against measurements: r²SCAN+rVV10 put 18 of 19, mostly of small molecules on silicon and metals, lower against the gas than experiments do, and was off by 0.38 eV on average (76% of their mean size, or 3.7 decades in a rate at 250 °C), and rev-vdW-DF2 by 0.30 eV (59%). A second check judged r²SCAN+rVV10's mean errors by pass marks that we fixed beforehand. Its measurements are mostly of small molecules, and its desorptions mostly of weakly bound ones, near 200 K. The 55 free-energy barriers to desorption from metals were 22% off, mostly too high, which passes, but is no better than guessing one value for all (rev-vdW-DF2 was 30% off, mostly too low, and misses). Without Au and Ag r²SCAN+rVV10's error is 32%, which would miss. The 31 on bare oxides and graphite were 18% off, which passes (rev-vdW-DF2 was 29% off, and misses). The 20 prefactors of desorption were 1.5 decades off, mostly too high, which only just passes, but is no better than guessing one value for all. The 16 free-energy barriers to a first reaction on metals were 26% off, mostly too low, which misses (rev-vdW-DF2 was 26% off, mostly too low, and misses). The 14 free-energy barriers to a layer's decomposition on metals were 51% off, mostly too high, which misses, and is no better than guessing one value for all (rev-vdW-DF2 was 50% off, and misses). The worst was four times too high, in a perfect layer that left its fragments no free site, and 3 more layers gave no value. The 10 chances that a precursor reacts at a collision were 4.2 decades off, too high in 8, which misses, and is no better than guessing one value for all (rev-vdW-DF2 was 4.0 decades off, too high in 8, and misses). About half of those references are our estimates from the dose that saturates a face, whereas the calculation is for its best site. The 12 chances that H₂ or CH₄ reacts at a collision with a metal were 1.6 decades off, too high in 12, which passes (rev-vdW-DF2 was 1.0 decades off, too high in 10, and passes). The 43 full layers' densities were 27% off, which misses. On metals the outcome was right for 42 of 43 molecules that react on heating, and 18 of 27 that leave whole, which misses. Another 5 of its slowest cases hadn't ended. No rate was checked for a precursor of Mo, Ru or Hf, on a native oxide, or for any precursor on a layer.", "The layer is one packing in a small periodic cell, on an ideal slab, and a missing molecule repeats in every cell. A real layer has a range of gaps, and boundaries and dirt, and can spread aside to make room. A co-reactant can also change it, as by hydrolysing a silane's remaining ligands. So these numbers don't say whether a real film grows. No barrier in a layer has been checked against a measurement.", "Forty cases on layers were searched again, from another seed and with twice the effort. In r²SCAN+rVV10, 76 bound states moved by 0.06 eV on average (5% of the binding), and three were lower by 0.2 to 0.9 eV. 126 reactions' tops moved by 0.15 eV (13% of their mean distance from the gas's level): 12 were lower by 0.2 to 1.3 eV, and 14 higher by 0.2 to 1.0. So the fastest rate at 250 °C moved over a hundredfold on 17 of 75 faces. Both searches share their potentials and their rules for sites, and can miss the same path.", "Outside the rates, energies are electronic ones, extrapolated to no smearing, with no zero-point, thermal or entropy terms and no spin–orbit coupling. They hold for this slab and coverage, and the slab's size wasn't varied for this case.", "These are calculated steps on ideal slabs, and no forecast of whether or where a film grows, even where the methods agree. A rule that we built on such steps called 22 of 50 published cases of selective deposition rightly (44%), where always saying “no selectivity” gets 25.", "The SiO₂ slab isn't in its lowest form. The values here count from the slab as it was prepared, unless they say otherwise."], "doubts": ["This is one patch of 1.5 nm² of one glass, whose sites differ from each other and from other patches'. It has strained small rings, and hollows about 5 Å deep."], "on_the_full_layer": {"the_layer_alone": {"room_above_the_roomiest_site_Å": 3.4, "gap_eV": {"r²SCAN+rVV10": 5.82, "HSE06-D3(BJ)": 6.9}, "band_edges_from_the_vacuum_eV": {"r²SCAN+rVV10": {"highest_filled": -7.48, "lowest_empty": -1.67}, "HSE06-D3(BJ)": {"highest_filled": -8.35, "lowest_empty": -1.44}}, "dipole_e_Å": -0.34}, "binding": {"value": {"quantity": "adsorption energy of the whole precursor, which is negative where it binds", "eV": {"r²SCAN+rVV10": -0.63, "HSE06-D3(BJ)": -0.71, "optB88-vdW": -0.7, "rev-vdW-DF2": -0.46, "ωB97M-V": -0.68}, "agreement": "The slab's 5 methods with dispersion agree on the sign, and span 0.25 eV, or 40% of r²SCAN+rVV10's value."}, "held_by": "no bond or hydrogen bond, going by distances", "shortest_distances_Å": {"its Mo to an inhibitor's O": 2.86}, "height_of_its_Mo_above_the_undisturbed_layer's_highest_heavy_atom_Å": -0.2, "bader_charge_of_the_bound_molecule_e": 0.0}, "reactions": [{"sort": "exchange of its Cl with the face's O–H", "equation": "O–H* + MoO₂Cl₂ → O–MoO₂Cl* + HCl", "outcome": "DFT converged a saddle, which in the learned potential leads from the whole precursor to the products. On the way in between the inhibitors, the potential found no hump that lay above both its own top of the reaction and a level 1.1 eV under the gas.", "values": [{"quantity": "energy of the saddle, from the layer and the gas apart", "eV": {"r²SCAN+rVV10": 1.41, "HSE06-D3(BJ)": 1.48, "optB88-vdW": 1.32, "rev-vdW-DF2": 1.58, "ωB97M-V": 1.42}, "agreement": "The slab's 5 methods with dispersion agree on the sign, and span 0.26 eV, or 18% of r²SCAN+rVV10's value."}, {"quantity": "barrier, from the bound precursor to the saddle", "eV": {"r²SCAN+rVV10": 2.04, "HSE06-D3(BJ)": 2.19, "optB88-vdW": 2.03, "rev-vdW-DF2": 2.03, "ωB97M-V": 2.1}, "agreement": "The slab's 5 methods with dispersion span 0.16 eV, or 8% of r²SCAN+rVV10's value."}, {"quantity": "reaction energy with all the products on the surface, from the layer and the gas apart", "eV": {"r²SCAN+rVV10": 0.27, "HSE06-D3(BJ)": 0.26, "optB88-vdW": 0.15, "rev-vdW-DF2": 0.43, "ωB97M-V": 0.16}, "agreement": "The slab's 5 methods with dispersion agree on the sign, and span 0.28 eV, or 104% of r²SCAN+rVV10's value."}, {"quantity": "reaction energy with its last product in the gas, from the layer and the gas apart", "eV": {"r²SCAN+rVV10": 0.62, "HSE06-D3(BJ)": 0.62, "optB88-vdW": 0.54, "rev-vdW-DF2": 0.76, "ωB97M-V": 0.5}, "agreement": "The slab's 5 methods with dispersion agree on the sign, and span 0.26 eV, or 42% of r²SCAN+rVV10's value."}], "states": [{"state": "the reaction's top", "energy_eV": 1.41, "lengths_Å": {"H91–Cl136": 1.42, "Mo132–O90": 2.08, "O90–H91": 1.4, "Mo132–Cl136": 2.68}, "height_of_its_Mo_above_the_undisturbed_layer's_highest_heavy_atom_Å": -0.6, "bonded_neighbours_Å": {"O90": "Si72 1.65, Mo132 2.08", "H91": "Cl136 1.42", "Mo132": "O134 1.67, O133 1.67, O90 2.08, Cl135 2.28, Cl136 2.68", "Cl136": "H91 1.42, Mo132 2.68"}, "bader_charges_e": {"O90": -1.43, "H91": 0.49, "Mo132": 2.53, "Cl136": -0.47}, "gap_eV": {"r²SCAN+rVV10": 3.35, "HSE06-D3(BJ)": 4.59}, "dipole_e_Å": -0.24}, {"state": "the products on the surface", "energy_eV": 0.27, "lengths_Å": {"H91–Cl136": 1.3, "Mo132–O90": 1.98, "O90–H91": 5.18, "Mo132–Cl136": 4.52}, "height_of_its_Mo_above_the_undisturbed_layer's_highest_heavy_atom_Å": -1.2, "bonded_neighbours_Å": {"O90": "Si72 1.60, Mo132 1.98", "H91": "Cl136 1.30", "Mo132": "O134 1.68, O133 1.68, O90 1.98, O126 2.36, Cl135 2.30", "Cl136": "H91 1.30"}, "bader_charges_e": {"O90": -1.45, "H91": 0.36, "Mo132": 2.62, "Cl136": -0.37}, "gap_eV": {"r²SCAN+rVV10": 3.98, "HSE06-D3(BJ)": 5.04}, "dipole_e_Å": -0.59}, {"state": "the surface without what leaves", "energy_eV": 0.62, "lengths_Å": {"Mo132–O90": 1.98}, "height_of_its_Mo_above_the_undisturbed_layer's_highest_heavy_atom_Å": -1.2, "bonded_neighbours_Å": {"O90": "Si72 1.60, Mo132 1.98", "Mo132": "O134 1.68, O133 1.68, O90 1.98, O126 2.35, Cl135 2.31"}, "bader_charges_e": {"O90": -1.45, "Mo132": 2.63}, "gap_eV": {"r²SCAN+rVV10": 3.98, "HSE06-D3(BJ)": 5.17}, "dipole_e_Å": -0.4}]}, {"sort": "an attack at the O that anchors the inhibitor, with a ligand going to the face's Si", "equation": "[CH₃O₃S]* + MoO₂Cl₂ → Cl* + [CH₃O₃S]MoO₂Cl", "outcome": "DFT converged a saddle. On the way in between the inhibitors, the potential found no hump that lay above both its own top of the reaction and a level 1.1 eV under the gas.", "doubts": ["Some of these results are doubtful; see the notes after them."], "values": [{"quantity": "energy of the saddle, from the layer and the gas apart", "eV": {"r²SCAN+rVV10": 0.89, "HSE06-D3(BJ)": 0.91, "optB88-vdW": 0.85, "rev-vdW-DF2": 1.04, "ωB97M-V": 0.81}, "agreement": "The slab's 5 methods with dispersion agree on the sign, and span 0.23 eV, or 26% of r²SCAN+rVV10's value."}, {"quantity": "barrier, from the bound precursor to the saddle", "eV": {"r²SCAN+rVV10": 1.52, "HSE06-D3(BJ)": 1.62, "optB88-vdW": 1.55, "rev-vdW-DF2": 1.49, "ωB97M-V": 1.49}, "agreement": "The slab's 5 methods with dispersion span 0.13 eV, or 9% of r²SCAN+rVV10's value."}, {"quantity": "reaction energy with all the products on the surface, from the layer and the gas apart", "eV": {"r²SCAN+rVV10": -0.09, "HSE06-D3(BJ)": -0.11, "optB88-vdW": -0.11, "rev-vdW-DF2": 0.15, "ωB97M-V": -0.17}, "agreement": "The slab's 5 methods with dispersion disagree on the sign, and span 0.32 eV, about a value near zero."}, {"quantity": "reaction energy with its last product in the gas, from the layer and the gas apart", "eV": {"r²SCAN+rVV10": 0.53, "HSE06-D3(BJ)": 0.61, "optB88-vdW": 0.62, "rev-vdW-DF2": 0.53, "ωB97M-V": 0.54}, "agreement": "The slab's 5 methods with dispersion agree on the sign, and span 0.09 eV, or 17% of r²SCAN+rVV10's value."}], "notes": ["HSE06-D3(BJ)'s values are less sure, since the program warned of the reaction's top (dispersion reference change)."], "states": [{"state": "the reaction's top", "energy_eV": 0.89, "lengths_Å": {"Mo132–O103": 2.28, "Cl135–Si79": 2.32, "Mo132–Cl135": 2.63, "O103–Si79": 2.02}, "height_of_its_Mo_above_the_undisturbed_layer's_highest_heavy_atom_Å": -0.4, "bonded_neighbours_Å": {"Si79": "O80 1.62, O70 1.62, O68 1.67, O103 2.02, Cl135 2.32", "O103": "S101 1.58, Si79 2.02, Mo132 2.28", "Mo132": "O133 1.68, O134 1.68, O103 2.28, O102 2.31, Cl136 2.25, Cl135 2.63, S101 2.91", "Cl135": "Si79 2.32, Mo132 2.63"}, "bader_charges_e": {"Si79": 3.26, "O103": -1.39, "Mo132": 2.55, "Cl135": -0.68}, "gap_eV": {"r²SCAN+rVV10": 2.98, "HSE06-D3(BJ)": 4.2}, "dipole_e_Å": -0.33}, {"state": "the products on the surface", "energy_eV": -0.09, "lengths_Å": {"Mo132–O103": 2.1, "Cl135–Si79": 2.06, "Mo132–Cl135": 3.24, "O103–Si79": 3.69}, "height_of_its_Mo_above_the_undisturbed_layer's_highest_heavy_atom_Å": -0.8, "bonded_neighbours_Å": {"Si79": "O70 1.60, O80 1.62, O68 1.63, Cl135 2.06", "O103": "S101 1.53, Mo132 2.10", "Mo132": "O134 1.67, O133 1.69, O103 2.10, O102 2.18, Cl136 2.27, S101 2.77", "Cl135": "Si79 2.06"}, "bader_charges_e": {"Si79": 3.28, "O103": -1.3, "Mo132": 2.58, "Cl135": -0.78}, "gap_eV": {"r²SCAN+rVV10": 3.72, "HSE06-D3(BJ)": 4.95}, "dipole_e_Å": -0.43}, {"state": "the surface without what leaves", "energy_eV": 0.53, "lengths_Å": {"Cl135–Si79": 2.03}, "bonded_neighbours_Å": {"Si79": "O70 1.61, O80 1.64, O68 1.65, Cl135 2.03", "Cl135": "Si79 2.03"}, "bader_charges_e": {"Si79": 3.28, "Cl135": -0.77}, "gap_eV": {"r²SCAN+rVV10": 5.91, "HSE06-D3(BJ)": 6.99}, "dipole_e_Å": -0.29}], "positions_Å": {"the reaction's top": "O68 11.85 6.00 13.61; O70 9.81 6.70 14.78; Si79 11.39 6.59 15.11; O80 12.13 8.01 15.36; S101 12.90 4.05 16.17; O102 12.74 4.00 17.62; O103 12.97 5.61 15.91; Mo132 13.26 6.20 18.09; O133 13.34 7.87 17.90; O134 14.86 5.72 17.98; Cl135 10.75 6.28 17.31; Cl136 12.64 5.89 20.23"}, "notes_on_the_results": {"doubts": ["Its saddle is so flat that the precursor's and the reacting atoms' vibrations show no unstable mode, so it may be only a shoulder.", "Its product is a lower form that another search met, perhaps at another place, and no path to that form was searched."]}}], "rates": {"celsius": [250, 400, 550], "gas_pressure_Pa": 10, "log10_collisions_with_a_site_per_second": [4.2, 4.2, 4.1], "the_whole_molecule": {"vibrations": "estimated", "entropy_of_adsorption_J_per_mol_K_at_400_C_and_1_bar": -163, "desorption": {"log10_prefactor_per_second_at_400_C": 16.4, "arrhenius_activation_energy_eV_at_400_C": {"r²SCAN+rVV10": 0.49, "optB88-vdW": 0.56, "HSE06-D3(BJ)": 0.57, "ωB97M-V": 0.53}, "log10_rate_constant_per_second": {"r²SCAN+rVV10": [11.7, 12.8, "at once"], "rev-vdW-DF2": ["at once", "at once", "at once"], "optB88-vdW": [11.0, 12.3, 13.0], "HSE06-D3(BJ)": [10.9, 12.2, 12.9], "ωB97M-V": [11.3, 12.4, 13.1]}}, "log10_share_of_sites_taken_if_it_did_not_react": {"r²SCAN+rVV10": [-7.5, -8.6, -9.3], "rev-vdW-DF2": [-9.2, -10.0, -10.4], "optB88-vdW": [-6.8, -8.1, -8.9], "HSE06-D3(BJ)": [-6.7, -8.0, -8.8], "ωB97M-V": [-7.0, -8.3, -9.0], "spread": [2.5, 2.0, 1.6]}}, "reactions": [{"equation": "O–H* + MoO₂Cl₂ → O–MoO₂Cl* + HCl", "vibrations": "estimated", "over_its_transition_state_from_the_bound_molecule": {"log10_prefactor_per_second_at_400_C": 12.4, "log10_rate_constant_per_second": {"r²SCAN+rVV10": [-7.3, -3.0, -0.2], "rev-vdW-DF2": [-7.2, -2.9, -0.1], "optB88-vdW": [-7.2, -2.8, -0.1], "HSE06-D3(BJ)": [-8.8, -4.1, -1.1], "ωB97M-V": [-7.9, -3.4, -0.5], "spread": [1.6, 1.3, 1.0]}}, "log10_rate_per_site_per_second_if_it_were_the_only_reaction": {"r²SCAN+rVV10": [-14.8, -11.6, -9.5], "rev-vdW-DF2": [-16.4, -12.8, -10.5], "optB88-vdW": [-14.0, -10.9, -8.9], "HSE06-D3(BJ)": [-15.5, -12.1, -9.9], "ωB97M-V": [-14.9, -11.7, -9.6], "spread": [2.4, 1.9, 1.6]}}, {"equation": "[CH₃O₃S]* + MoO₂Cl₂ → Cl* + [CH₃O₃S]MoO₂Cl, where the inhibitor's group is in square brackets", "vibrations": "estimated", "over_its_transition_state_from_the_bound_molecule": {"log10_prefactor_per_second_at_400_C": 12.4, "arrhenius_activation_energy_eV_at_400_C": {"r²SCAN+rVV10": 1.58, "rev-vdW-DF2": 1.55, "optB88-vdW": 1.61, "HSE06-D3(BJ)": 1.68, "ωB97M-V": 1.55}, "log10_rate_constant_per_second": {"r²SCAN+rVV10": [-2.9, 0.5, 2.7], "rev-vdW-DF2": [-2.6, 0.7, 2.9], "optB88-vdW": [-3.2, 0.3, 2.5], "HSE06-D3(BJ)": [-3.8, -0.2, 2.1], "ωB97M-V": [-2.5, 0.8, 2.9], "spread": [1.3, 1.0, 0.8]}}, "log10_reverse_rate_constant_per_second": {"r²SCAN+rVV10": [3.2, 5.5, 6.9], "rev-vdW-DF2": [4.1, 6.1, 7.4], "optB88-vdW": [3.4, 5.6, 7.0], "HSE06-D3(BJ)": [2.9, 5.2, 6.6], "ωB97M-V": [3.3, 5.5, 6.9], "spread": [1.2, 0.9, 0.8]}, "log10_chance_that_a_colliding_molecule_reacts_before_it_leaves": {"r²SCAN+rVV10": [-14.5, -12.2, -10.7], "rev-vdW-DF2": [-16.0, -13.4, -11.7], "optB88-vdW": [-14.2, -12.0, -10.5], "HSE06-D3(BJ)": [-14.7, -12.4, -10.9], "ωB97M-V": [-13.8, -11.7, -10.2], "spread": [2.2, 1.7, 1.5]}, "log10_rate_per_site_per_second_if_it_were_the_only_reaction": {"r²SCAN+rVV10": [-10.3, -8.1, -6.6], "rev-vdW-DF2": [-11.8, -9.2, -7.5], "optB88-vdW": [-10.0, -7.8, -6.4], "HSE06-D3(BJ)": [-10.5, -8.2, -6.7], "ωB97M-V": [-9.6, -7.5, -6.1], "spread": [2.2, 1.7, 1.4]}}]}}, "on_the_layer_with_one_molecule_missing": {"the_layer_alone": {"room_above_the_roomiest_site_Å": 3.4, "gap_eV": {"r²SCAN+rVV10": 5.86, "HSE06-D3(BJ)": 6.96}, "band_edges_from_the_vacuum_eV": {"r²SCAN+rVV10": {"highest_filled": -7.66, "lowest_empty": -1.81}, "HSE06-D3(BJ)": {"highest_filled": -8.55, "lowest_empty": -1.59}}, "dipole_e_Å": -0.44}, "binding": {"value": {"quantity": "adsorption energy of the whole precursor, which is negative where it binds", "eV": {"r²SCAN+rVV10": -0.71, "HSE06-D3(BJ)": -0.83, "optB88-vdW": -0.83, "rev-vdW-DF2": -0.59, "ωB97M-V": -0.74}, "agreement": "The slab's 5 methods with dispersion agree on the sign, and span 0.24 eV, or 34% of r²SCAN+rVV10's value."}, "held_by": "no bond or hydrogen bond, going by distances", "shortest_distances_Å": {"its Mo to an inhibitor's O": 3.03}, "height_of_its_Mo_above_the_undisturbed_layer's_highest_heavy_atom_Å": -0.4, "bader_charge_of_the_bound_molecule_e": 0.0}, "reactions": [{"sort": "exchange of its Cl with the face's O–H", "equation": "O–H* + MoO₂Cl₂ → O–MoO₂Cl* + HCl"}, {"sort": "an attack at the O that anchors the inhibitor, with a ligand going to the face's Si", "equation": "[CH₃O₃S]* + MoO₂Cl₂ → Cl* + [CH₃O₃S]MoO₂Cl", "outcome": "DFT converged a saddle, which in the learned potential leads from the whole precursor to the products. On the way in between the inhibitors, the potential found no hump that lay above both its own top of the reaction and a level 1.1 eV under the gas.", "values": [{"quantity": "energy of the saddle, from the layer and the gas apart", "eV": {"r²SCAN+rVV10": 0.78, "HSE06-D3(BJ)": 0.81, "optB88-vdW": 0.71, "rev-vdW-DF2": 0.92, "ωB97M-V": 0.7}, "agreement": "The slab's 5 methods with dispersion agree on the sign, and span 0.22 eV, or 28% of r²SCAN+rVV10's value."}, {"quantity": "barrier, from the bound precursor to the saddle", "eV": {"r²SCAN+rVV10": 1.49, "HSE06-D3(BJ)": 1.64, "optB88-vdW": 1.54, "rev-vdW-DF2": 1.52, "ωB97M-V": 1.44}, "agreement": "The slab's 5 methods with dispersion span 0.20 eV, or 13% of r²SCAN+rVV10's value."}, {"quantity": "reaction energy with all the products on the surface, from the layer and the gas apart", "eV": {"r²SCAN+rVV10": -0.45, "HSE06-D3(BJ)": -0.53, "optB88-vdW": -0.53, "rev-vdW-DF2": -0.3, "ωB97M-V": -0.53}, "agreement": "The slab's 5 methods with dispersion agree on the sign, and span 0.23 eV, or 51% of r²SCAN+rVV10's value."}, {"quantity": "reaction energy with its last product in the gas, from the layer and the gas apart", "eV": {"r²SCAN+rVV10": 0.45, "HSE06-D3(BJ)": 0.52, "optB88-vdW": 0.55, "rev-vdW-DF2": 0.46, "ωB97M-V": 0.45}, "agreement": "The slab's 5 methods with dispersion agree on the sign, and span 0.10 eV, or 22% of r²SCAN+rVV10's value."}], "states": [{"state": "the reaction's top", "energy_eV": 0.78, "lengths_Å": {"Mo126–O105": 2.65, "Cl129–Si79": 2.27, "Mo126–Cl129": 2.68, "O105–Si79": 2.08}, "height_of_its_Mo_above_the_undisturbed_layer's_highest_heavy_atom_Å": -0.2, "bonded_neighbours_Å": {"Si79": "O80 1.62, O70 1.64, O68 1.67, O105 2.08, Cl129 2.27", "O105": "S103 1.53, Si79 2.08", "Mo126": "O128 1.67, O127 1.69, O104 2.08, Cl130 2.27, Cl129 2.68, S103 2.94", "Cl129": "Si79 2.27, Mo126 2.68"}, "bader_charges_e": {"Si79": 3.25, "O105": -1.45, "Mo126": 2.56, "Cl129": -0.68}, "gap_eV": {"r²SCAN+rVV10": 3.41, "HSE06-D3(BJ)": 4.64}, "dipole_e_Å": -0.56}, {"state": "the products on the surface", "energy_eV": -0.45, "lengths_Å": {"Mo126–O105": 2.32, "Cl129–Si79": 2.04, "Mo126–Cl129": 3.33, "O105–Si79": 4.98}, "height_of_its_Mo_above_the_undisturbed_layer's_highest_heavy_atom_Å": -0.2, "bonded_neighbours_Å": {"Si79": "O70 1.61, O80 1.62, O68 1.64, Cl129 2.04", "O105": "S103 1.49, Mo126 2.32", "Mo126": "O128 1.68, O127 1.68, O104 2.04, O105 2.32, Cl130 2.27, S103 2.81", "Cl129": "Si79 2.04"}, "bader_charges_e": {"Si79": 3.28, "O105": -1.38, "Mo126": 2.58, "Cl129": -0.77}, "gap_eV": {"r²SCAN+rVV10": 4.06, "HSE06-D3(BJ)": 5.29}, "dipole_e_Å": -0.67}, {"state": "the surface without what leaves", "energy_eV": 0.45, "lengths_Å": {"Cl129–Si79": 2.03}, "bonded_neighbours_Å": {"Si79": "O70 1.62, O80 1.63, O68 1.65, Cl129 2.03", "Cl129": "Si79 2.03"}, "bader_charges_e": {"Si79": 3.27, "Cl129": -0.77}, "gap_eV": {"r²SCAN+rVV10": 5.93, "HSE06-D3(BJ)": 7.02}, "dipole_e_Å": -0.52}]}], "rates": {"celsius": [250, 400, 550], "gas_pressure_Pa": 10, "log10_collisions_with_a_site_per_second": [4.2, 4.2, 4.1], "the_whole_molecule": {"vibrations": "estimated", "entropy_of_adsorption_J_per_mol_K_at_400_C_and_1_bar": -163, "desorption": {"log10_prefactor_per_second_at_400_C": 16.4, "arrhenius_activation_energy_eV_at_400_C": {"r²SCAN+rVV10": 0.57, "rev-vdW-DF2": 0.45, "optB88-vdW": 0.69, "HSE06-D3(BJ)": 0.69, "ωB97M-V": 0.59}, "log10_rate_constant_per_second": {"r²SCAN+rVV10": [10.9, 12.2, 12.9], "rev-vdW-DF2": [12.1, 13.1, "at once"], "optB88-vdW": [9.8, 11.3, 12.2], "HSE06-D3(BJ)": [9.8, 11.3, 12.2], "ωB97M-V": [10.7, 12.0, 12.8], "spread": [2.3, 1.8, null]}}, "log10_share_of_sites_taken_if_it_did_not_react": {"r²SCAN+rVV10": [-6.7, -8.0, -8.8], "rev-vdW-DF2": [-7.9, -8.9, -9.5], "optB88-vdW": [-5.6, -7.1, -8.1], "HSE06-D3(BJ)": [-5.6, -7.1, -8.1], "ωB97M-V": [-6.5, -7.8, -8.7], "spread": [2.3, 1.8, 1.4]}}, "reactions": [{"equation": "O–H* + MoO₂Cl₂ → O–MoO₂Cl* + HCl"}, {"equation": "[CH₃O₃S]* + MoO₂Cl₂ → Cl* + [CH₃O₃S]MoO₂Cl, where the inhibitor's group is in square brackets", "vibrations": "estimated", "over_its_transition_state_from_the_bound_molecule": {"log10_prefactor_per_second_at_400_C": 11.6, "log10_rate_constant_per_second": {"r²SCAN+rVV10": [-2.2, 0.9, 2.8], "rev-vdW-DF2": [-2.4, 0.7, 2.7], "optB88-vdW": [-2.7, 0.5, 2.5], "HSE06-D3(BJ)": [-3.6, -0.3, 1.9], "ωB97M-V": [-1.7, 1.3, 3.1], "spread": [1.9, 1.6, 1.2]}}, "log10_rate_per_site_per_second_if_it_were_the_only_reaction": {"r²SCAN+rVV10": [-8.9, -7.1, -6.0], "rev-vdW-DF2": [-10.3, -8.2, -6.9], "optB88-vdW": [-8.2, -6.6, -5.6], "HSE06-D3(BJ)": [-9.2, -7.4, -6.2], "ωB97M-V": [-8.2, -6.6, -5.5], "spread": [2.1, 1.6, 1.4]}}]}}, "run_times": ["annealing of the layer with the learned potential PET-MAD and D3(BJ), 2 runs (125 to 131 atoms): 512 to 549 s each on 16 vCPUs (AMD EPYC).", "search for the precursor's poses on the layer with the learned potential PET-MAD and D3(BJ), 2 runs (130 to 136 atoms): 784 to 838 s each on 16 vCPUs (AMD EPYC).", "search for the precursor's reaction in the layer with the learned potential PET-MAD and D3(BJ), 4 runs (130 to 136 atoms): 2,140 to 3,126 s each on 16 vCPUs (AMD EPYC).", "r²SCAN+rVV10 relaxation of a molecule in the DFT code, with the learned potential PET-MAD choosing the steps, 6 runs (2 to 12 atoms): 15 to 104 s each on 8 vCPUs (AMD EPYC, Intel Xeon).", "r²SCAN+rVV10 single point of a molecule in the DFT code, with a search for lower electronic states, 6 runs (2 to 12 atoms): 16 to 149 s each on 8 vCPUs (AMD EPYC, Intel Xeon).", "r²SCAN+rVV10 relaxation, with the learned potential PET-MAD choosing the steps, 23 runs (118 to 136 atoms): 28 to 584 s each on 16 vCPUs (AMD EPYC, Intel Xeon).", "anneals by molecular dynamics, and relaxations with a learned potential, and not DFT, 6 runs (130 to 136 atoms): 140 to 153 s each on one shared H100.", "r²SCAN+rVV10 single point, with a search for lower electronic states, 17 runs (118 to 136 atoms): 48 to 173 s each on 16 vCPUs (AMD EPYC).", "r²SCAN+rVV10 search for a saddle in the DFT code, with the learned potential PET-MAD choosing the steps, 5 runs (130 to 136 atoms): 72 to 94 s each on 16 vCPUs (AMD EPYC).", "search for a free molecule's chelates with the learned potential PET-MAD and D3(BJ), 4 runs (12 atoms): 612 to 1,549 s each on 8 vCPUs (AMD EPYC).", "rev-vdW-DF2 single point, with a search for lower electronic states, 3 runs (124 to 131 atoms): 47 to 61 s each on 16 vCPUs (AMD EPYC).", "optB88-vdW single point, with a search for lower electronic states, 3 runs (124 to 131 atoms): 69 to 88 s each on 16 vCPUs (AMD EPYC, Intel Xeon).", "HSE06-D3(BJ) single point, with a search for lower electronic states, 2 runs (125 to 131 atoms): 14 to 17 s each on one H200.", "ωB97M-V single point, with a search for lower electronic states, 2 runs (125 to 131 atoms): 35 to 37 s each on one H200.", "rev-vdW-DF2 single point of a molecule in the DFT code, with a search for lower electronic states, 4 runs (2 to 12 atoms): 15 to 48 s each on 8 vCPUs (AMD EPYC).", "optB88-vdW single point of a molecule in the DFT code, with a search for lower electronic states, 4 runs (2 to 12 atoms): 11 to 48 s each on 8 vCPUs (AMD EPYC).", "HSE06-D3(BJ) single point of a molecule in the DFT code, with a search for lower electronic states, 2 runs (2 to 5 atoms): 14 to 23 s each on 8 vCPUs (AMD EPYC).", "ωB97M-V single point of a molecule in the DFT code, with a search for lower electronic states, 2 runs (2 to 5 atoms): 35 to 38 s each on 8 vCPUs (AMD EPYC).", "HSE06-D3(BJ) single point of a molecule in the DFT code, with a search for lower electronic states, 2 runs (12 atoms): 10 s each on one H200.", "ωB97M-V single point of a molecule in the DFT code, with a search for lower electronic states, 2 runs (12 atoms): 20 to 24 s each on one H200.", "rev-vdW-DF2 single points on 7 structures in the DFT code, with a search for lower electronic states, 2 runs (130 to 136 atoms): 503 to 548 s each on 16 vCPUs (AMD EPYC).", "optB88-vdW single points on 7 structures in the DFT code, with a search for lower electronic states, 2 runs (130 to 136 atoms): 486 to 596 s each on 16 vCPUs (AMD EPYC).", "HSE06-D3(BJ) single points on 7 structures in the DFT code, with a search for lower electronic states, 2 runs (130 to 136 atoms): 94 to 116 s each on one H200.", "ωB97M-V single points on 7 structures in the DFT code, with a search for lower electronic states, 2 runs (130 to 136 atoms): 198 to 227 s each on one H200.", "r²SCAN+rVV10 force constants by finite differences in the DFT code, 4 runs (125 to 136 atoms): 412 to 708 s each on 16 vCPUs (AMD EPYC, Intel Xeon).", "r²SCAN+rVV10 force constants by finite differences in the DFT code (5 atoms): 143 s on 8 vCPUs (AMD EPYC).", "HSE06-D3(BJ) single point, with a search for lower electronic states (124 atoms): 273 s on 16 vCPUs (Intel Xeon).", "ωB97M-V single point, with a search for lower electronic states (124 atoms): 1,840 s on 16 vCPUs (Intel Xeon)."]}